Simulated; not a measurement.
{"formula": "Nb2Ga3Al3", "space_group": "P-4m2", "property": "orbital make-up of the electronic states", "method": {"name": "r²SCAN, with Löwdin's projections of the states", "program": "our DFT code", "known_error": "In our tests on 61 crystals, our DFT code and VASP agreed within 0.05 eV on a centre and 1 point on a share nine times in ten, but another choice of orbitals often changes a share by 10 to 60% of itself, and typically moves a centre by 0.1 eV, or by 0.3 for an early metal's d and 0.7 for a metal's p."}, "notes": ["Our DFT code projects the states on free atoms' orbitals, made orthogonal by Löwdin's method, and our own script averages over energy, so counts and shares are approximate.", "A shell's centre is the mean energy of the middle 80% of its filled states, over all its element's atoms, and its marks are the means around their 10% and 90% points. Its count includes its share of the bonds, so a formally empty shell has one too.", "Energies are from the Fermi level, and states are counted down to −17 eV. A shell may have gaps between its marks, so its centre is a mean and needn't be a level. Weight in a distant band can pull a mark far out, and the centre too.", "Densities of states are of both spins, and are converged to about 5%, except beside narrow peaks and in dips. Those at the Fermi level are averaged over about 0.1 eV, so beside a steep edge they take in its tail.", "The rest of the states lies in shells that aren't named, such as most elements' outer s, or in no orbital, as between the atoms. Most metals' empty p shells aren't projected on, so their neighbours' counts and shares take in part of that weight."], "caution": "The crystal's structure or ground state is in some doubt; see the notes after the results.", "structure": {"cell": {"a": 3.807, "c": 8.596}, "sites": [["Nb", "2g", 0, 0.5, 0.2496], ["Ga", "1a", 0, 0, 0], ["Ga", "1b", 0.5, 0.5, 0], ["Ga", "1c", 0.5, 0.5, 0.5], ["Al", "1d", 0, 0, 0.5], ["Al", "2g", 0, 0.5, 0.747]], "relaxed_in": "r²SCAN", "starting_structure": "a calculated one from the Materials Project"}, "values": {"filled_shells": {"Nb 4d": {"electrons_per_atom": 4.7, "centre_eV": -2.47, "lower_mark_eV": -6.0, "upper_mark_eV": -0.7}, "Ga 4s": {"electrons_per_atom": 0.9, "centre_eV": -7.32, "lower_mark_eV": -10.6, "upper_mark_eV": -3.5}, "Ga 4p": {"electrons_per_atom": 2.2, "centre_eV": -4.08, "lower_mark_eV": -8.6, "upper_mark_eV": -1.4}, "Al 3p": {"electrons_per_atom": 1.9, "centre_eV": -4.45, "lower_mark_eV": -9.1, "upper_mark_eV": -1.7}}, "states_at_the_fermi_level_per_eV_per_atom": 0.15, "mean_states_per_eV_per_atom_in_ranges_from_the_fermi_level": {"−1.5 to 0 eV": 0.34, "−0.3 to 0 eV": 0.18, "0 to 0.3 eV": 0.086, "0 to 1.5 eV": 0.36}, "shares_at_the_fermi_level_percent": {"Nb 4d": 83, "Ga 4p": 8, "Al 3p": 5, "the rest": 3}, "states_at_the_fermi_level_per_eV_per_atom_of_its_element": {"Nb 4d": 0.49, "Ga 4s": 0.001, "Ga 4p": 0.033, "Al 3p": 0.021}}, "ground_state": {"method": "r²SCAN", "program": "our DFT code", "energy_above_hull_meV_per_atom": 37, "magnetic_order": "none"}, "notes_on_the_results": {"notes": ["Within 1.5 eV of the Fermi level the density of states, per eV and atom and averaged over about 0.1 eV, is highest (0.70) at +1.20 eV. Within 1.5 eV of the Fermi level it is lowest (0.078) at +0.20 eV.", "The remaining notes are on the crystal's structure and ground state.", "The ground state's bands, in r²SCAN, touch or overlap only slightly, and that functional can close a real gap."]}, "run_times": {"this_property": ["Our DFT code, r²SCAN single point with density of states (8 atoms, 324 k-points, 2,312-point k-mesh for the density of states): 52 s on 4 vCPUs (AMD EPYC)."]}}